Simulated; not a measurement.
{"material": "amorphous Si₉₀Mg₁₀ oxide", "nominal_atomic_percent": {"Mg": 3.45, "O": 65.52, "Si": 31.03}, "how_its_cells_were_made": "The learned potential PET-MAD-S 1.6 cooled 6 melts of about 100 atoms (starting temperature 4200 to 4500 K) at 92 to 99 K/ps, with its pressure corrected to DFT's, to 45% of their starting temperature, and then to 300 K in a few ps. VASP, in r²SCAN+rVV10 without spin, then relaxed each glass's atoms and volume at 0 K. Springs kept the hot anions from pairing. So fast a quench leaves more disorder than a real glass has, and the composition may really crystallise or unmix.", "cell": "Number 4 of 6. One cell's values scatter about the glass's.", "atoms_in_the_cell": {"Mg": 4, "O": 66, "Si": 31}, "structure": {"method": "A learned potential's quench, last relaxed in r²SCAN+rVV10 by our DFT code.", "cubic_cell_side_angstrom": 11.418, "positions_angstrom": {"Mg": [[7.61, 7.07, 9.42], [2.32, 0.93, 6.3], [2.07, 10.12, 8.3], [9.54, 8.57, 0.5]], "O": [[11.29, 0.81, 2.58], [1.59, 7.87, 8.07], [8.71, 8.72, 5.25], [3.87, 0.24, 0.31], [11.29, 8.78, 1.1], [7.44, 2.93, 1.57], [1.39, 1.22, 4.7], [4.59, 8.5, 3.33], [6.55, 7.16, 0.82], [5.34, 9.94, 5.44], [6.23, 5.83, 9.28], [5.73, 1.09, 2.04], [3.29, 2.13, 1.86], [0.96, 10.93, 6.99], [1.61, 6.73, 1.0], [2.57, 9.02, 1.56], [1.04, 3.22, 2.43], [3.47, 10.9, 7.09], [8.97, 4.89, 7.61], [8.76, 7.41, 7.61], [8.62, 2.61, 8.52], [8.78, 4.15, 10.98], [10.33, 9.51, 7.09], [8.72, 6.17, 5.3], [2.15, 4.23, 0.41], [6.14, 8.59, 10.16], [10.02, 2.85, 1.51], [5.63, 3.2, 3.56], [7.65, 1.53, 3.84], [6.38, 7.51, 5.11], [11.03, 6.41, 6.77], [6.12, 5.55, 2.78], [3.9, 7.7, 5.69], [3.81, 10.06, 9.7], [1.81, 0.13, 9.89], [2.1, 6.05, 6.16], [8.23, 3.04, 5.92], [4.07, 1.37, 9.39], [6.44, 3.88, 7.59], [7.69, 9.65, 7.51], [7.87, 9.44, 0.53], [1.55, 5.92, 9.92], [10.14, 1.64, 4.76], [6.01, 0.1, 7.52], [4.25, 3.92, 9.13], [3.05, 2.46, 7.16], [4.48, 5.71, 7.33], [4.4, 5.25, 4.81], [0.86, 8.5, 5.71], [7.92, 7.49, 3.06], [0.65, 1.72, 0.26], [8.72, 1.59, 11.0], [3.56, 4.57, 2.54], [1.56, 8.53, 10.54], [11.03, 5.26, 0.21], [8.46, 0.14, 8.88], [5.15, 9.4, 1.01], [10.83, 1.35, 9.39], [11.05, 10.61, 4.69], [3.74, 7.49, 9.56], [8.65, 5.67, 1.55], [8.29, 0.45, 6.21], [5.12, 8.99, 7.82], [9.12, 6.91, 10.72], [1.81, 2.69, 9.48], [3.8, 10.96, 2.74]], "Si": [[2.52, 3.55, 1.84], [9.43, 5.54, 0.11], [9.2, 1.45, 9.46], [4.74, 8.74, 9.34], [4.96, 10.39, 6.96], [1.34, 8.33, 0.77], [3.46, 0.16, 10.21], [2.12, 7.37, 9.55], [0.12, 9.94, 6.06], [4.92, 4.65, 3.42], [8.59, 1.66, 5.16], [4.0, 9.45, 2.16], [1.21, 5.49, 0.05], [7.61, 11.27, 7.54], [3.3, 2.67, 8.69], [9.44, 6.15, 6.76], [0.04, 2.14, 1.71], [4.17, 0.8, 1.78], [8.9, 8.88, 6.84], [5.06, 8.45, 4.87], [11.4, 0.74, 4.22], [7.27, 6.39, 2.03], [1.04, 7.18, 6.62], [6.64, 2.2, 2.78], [8.71, 2.87, 0.58], [6.48, 8.74, 0.38], [3.73, 6.11, 5.99], [8.0, 3.59, 7.42], [7.92, 7.45, 4.65], [0.87, 1.53, 10.09], [5.37, 4.85, 8.4]]}}, "density": {"method": "The volume that VASP's r²SCAN+rVV10 gave after the learned potential's quench.", "known_error": "It was 4% from the measured density (root mean square) in 45 oxide glasses and dense films.", "g_per_cm3": 2.26}, "thermal_conductivity": {"method": "Calculated by the harmonic theory of Allen and Feldman, in r²SCAN+rVV10 without spin, by our plane-wave PAW DFT code. That relaxed the cell's atoms again at its volume, to 0.003 eV/Å, and found its force constants by perturbation theory, at 500 eV and Γ. They were interpolated to 4×4×4 wavevectors, with the long-ranged forces of the Born charges. A mode's diffusivity sums its couplings to the others by the heat flux, and we gave that sum's delta function a Gaussian's standard deviation of 1.5 meV, which is four spacings of the lower half of the modes. The modes have Bose–Einstein statistics, and the structure is frozen at every temperature. Anharmonicity, the long free paths of sound waves, any electrons' heat and a film's interfaces are left out.", "known_error": "It usually reads low, and it failed its check on films. For about 55 bulk oxide glasses at room temperature, it gave a median 0.8 of the measured value, and 0.65 to 1.1 for eight in ten. About a quarter of those were measured as diffusivities, which we multiplied by our own heat capacities. For 19 oxide and nitride films the median was 0.8 too, but that range was 0.5 to 1.6, and it predicted the changes between one laboratory's films no better than assuming none. In–Zn and In–Ga–Zn oxides read 0.45 to 0.75, and no oxide of Hf or Zr could be checked. Other temperatures are nearly unchecked, and the cold values can be much lower still, as Si₃N₄'s was at 100 K.", "at_300_k_w_per_m_k": 0.951, "along_x_y_and_z_at_300_k_w_per_m_k": [1.19, 0.831, 0.836], "by_temperature_w_per_m_k": {"100 K": 0.471, "150 K": 0.655, "200 K": 0.785, "250 K": 0.88, "300 K": 0.951, "400 K": 1.05, "500 K": 1.11, "600 K": 1.15}}, "dielectric_response": {"method": "Perturbation theory in r²SCAN+rVV10 by our DFT code, on a shifted 2×2×2 mesh, with the ions' part from the harmonic modes at Γ. One soft mode can dominate that part in a cell.", "known_error": "These weren't themselves checked against measurements. In 356 oxide cells both constants were a median 2% above those of a method in VASP, whose static constant erred by about 25% against measured oxides. That one was 1.6 to 1.8 times too high for five of nine films with much La or Zr, and only 0.4 to 0.6 of the four highest measured constants, those of Nb₂O₅, SrTa₂O₆, LaLuO₃ and a bismuth borate.", "electronic_dielectric_constant": 2.19, "static_dielectric_constant": 4.25, "mean_born_charges_e": {"Mg": 1.96, "O": -1.62, "Si": 3.19}}, "run_times": ["r²SCAN+rVV10 relaxation, perturbation theory with a field and Allen–Feldman sums in our DFT code (101 atoms): 546 s on 16 vCPUs (AMD EPYC)."]}